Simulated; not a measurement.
{"formula": "Y5ScSe6", "space_group": "C2/m", "property": "relaxed structure and formation energy", "method": {"name": "r²SCAN", "program": "dft", "known_error": "On compounds other than oxides and halides in our tests, it missed measured formation enthalpies by 0.06 eV per atom and volumes by 1.6% on average. Its competing phases and elements may have used any of our builds. Put on one zero, their energies agreed within 0.13 meV per atom in nine of ten, but about one magnetic run in fifty ended in another state."}, "notes": ["A learned potential took the relaxation's first steps, and DFT finished it. No distortion of lower symmetry was looked for, except any that an order of spins or orbitals brings, so the crystal may be unstable against one.", "The hull is built from a list of measured and predicted phases of these elements, in the same method. Most of those were relaxed by a learned potential and then loosely by DFT, which in a few left the potential's cell as it was.", "In our tests the cohesive energies of 22 transition metals missed by 0.4 eV per atom on average, and a compound carries its elements' errors in proportion.", "The states at the Fermi level are averaged over about 0.1 eV.", "A label such as Y1 counts that element's sites, in the structure's order.", "The formation energy is relative to hcp Y (ferromagnetic in r²SCAN, unlike the real metal; the moments lower that metal by about 40 meV per Y atom), hcp Sc (ferromagnetic in r²SCAN, unlike the real metal; the moments lower that metal by about 40 meV per Sc atom) and trigonal Se.", "Our list of phases has no other structure of this formula, so none was compared."], "structure": {"cell": {"a": 6.986, "b": 12.141, "c": 7.005, "beta": 109.59}, "sites": [["Y", "2a", 0, 0, 0], ["Y", "4g", 0, 0.3284, 0], ["Y", "4h", 0, 0.1666, 0.5], ["Sc", "2d", 0, 0.5, 0.5], ["Se", "4i", 0.2584, 0, 0.7478], ["Se", "8j", 0.2431, 0.338, 0.7433]], "relaxed_in": "r²SCAN", "before_relaxation": {"source": "a calculated one from the Alexandria database", "space_group": "C2/m", "cell": {"a": 7.022, "b": 12.18, "c": 7.016, "beta": 109.57}, "sites": [["Y", "2a", 0, 0, 0], ["Y", "4g", 0, 0.3277, 0], ["Y", "4h", 0, 0.1669, 0.5], ["Sc", "2d", 0, 0.5, 0.5], ["Se", "4i", 0.2591, 0, 0.7478], ["Se", "8j", 0.2425, 0.3383, 0.743]]}}, "values": {"formation_energy_eV_per_atom": -1.968, "energy_above_hull_meV_per_atom": 13, "cohesive_energy_eV_per_atom": 5.28, "band_gap_eV": 0.0, "states_at_fermi_level_per_eV_per_atom": 0.52, "unenhanced_sommerfeld_coefficient_mJ_per_K2_per_mol_of_atoms": 1.23, "density_g_per_cm3": 5.72, "volume_Å3_per_atom": 23.32, "magnetic_order": "none", "dimensions_of_bonding": 3, "is_polar": false, "nearest_neighbours_Å": {"Sc–Se": 2.78, "Y–Se": 2.86}, "neighbours": {"Y1": "6 Se (4 at 2.86 and 2 at 2.92 Å) [YSe₆ octahedron]", "Y2": "6 Se (2 at 2.86, 2 at 2.88 and 2 at 2.89 Å) [YSe₆ octahedron, angles 86 to 93°]", "Y3": "6 Se (4 at 2.86 and 2 at 2.87 Å) [YSe₆ octahedron]", "Sc": "6 Se (4 at 2.78 and 2 at 2.80 Å) [ScSe₆ octahedron]", "Se1": "1 Sc at 2.80 Å and 5 Y (2 at 2.87, 2 at 2.88 and 1 at 2.92 Å)", "Se2": "1 Sc at 2.78 Å and 5 Y (4 at 2.86 and 1 at 2.89 Å)"}, "shortest_distances_of_other_pairs_Å": {"Y–Y": 3.98}, "lowest_mixture_of_other_formulas": [{"formula": "YSe", "space_group": "P6_3/mmc", "share_of_atoms": 0.833, "formation_energy_eV_per_atom": -2.01, "structure_is_from": "OQMD"}, {"formula": "ScSe", "space_group": "P6_3/mmc", "share_of_atoms": 0.167, "formation_energy_eV_per_atom": -1.836, "structure_is_by_analogy": true}], "energy_above_that_mixture_meV_per_atom": 13}, "notes_on_the_results": {"notes": ["Through their 6 Se, Y1 and Y2 each share edges with 10 Y and 2 Sc, and corners with 4 Y (Y–Se–Y 176 to 177°) and 2 Sc. Through its 6 Se, Y3 shares edges with 9 Y and 3 Sc, and corners with 6 Y (Y–Se–Y 176 to 177°). Through its 6 Se, Sc shares edges with 12 Y, and corners with 6 Y.", "The YSe in the mixture lies 3 meV per atom below a measured form, which is in space group Fm-3m (COD 1538958).", "The ScSe in the mixture lies 33 meV per atom below a measured form, which is in space group Fm-3m (COD 1537916).", "The relaxed crystal is itself among the listed phases, one from Alexandria.", "No lower state came from starting with parallel or opposed spins."]}, "run_times": {"relaxation_and_ground_state": ["The learned potential PET-MAD, first guess at the structure, which DFT may not use (12 atoms): 10 s on 4 vCPUs (Intel Xeon).", "r²SCAN single point, 5 runs (12 atoms): from 14 s (120 k-points, light settings) to 20 s (144 k-points, light settings) on 4 vCPUs (AMD EPYC), summing to 85 s.", "r²SCAN single point, 9 runs: from 5 s (12 atoms, 180 k-points, light settings) to 33 s (24 atoms, 90 k-points, spin-polarised, light settings) on 16 vCPUs (AMD EPYC), summing to 2.8 min.", "r²SCAN relaxation (12 atoms, 135 k-points, 4 steps): 15 s on 16 vCPUs (AMD EPYC).", "r²SCAN single point with band energies (12 atoms, 192 k-points, bands at 222 k-points): 19 s on 16 vCPUs (AMD EPYC).", "Together these used 59 vCPU-minutes."]}}